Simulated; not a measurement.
{"series": "Pt in place of Ge at the dislocations of Ge", "what_changes": "the dislocation", "about": "These values are gathered from the members' own records, and the series may have further members that aren't given here. A pair of members is compared in the methods that have both. The methods disagree on it if two put it in opposite orders, each by more than any stated margin, and it's otherwise too close to tell if one is within that margin. Signs are counted likewise. A percentage is null where the mean size is within the margin. Agreement between methods doesn't show that they're right.", "quantities": [{"quantity": "the binding energy at the best place found, with the Fermi level at mid-gap unless a note says otherwise, in eV (positive for attraction)", "methods_and_checks": ["Plane-wave PAW DFT, on periodic arrays of dislocations 1 to 4 nm apart. r²SCAN relaxed the structures, and the other methods are single points. This kind of calculation missed its small check against measurements. In Si, r²SCAN binds neutral O 44% and neutral B 90% more strongly than measured, and neutral Au 53% more weakly, though measurements average over sites. A weaker check of sites, mostly against images of nitride alloys, passed with 9 of 10: in eight cases in GaN, AlN and diamond (four from one experiment) r²SCAN puts the solute on the observed side of the core, as its size alone would, and in GaN it picks the dislocation that gathers more Al, but not the one that gathers more Mg. Binding energies in other hosts, and the charge levels, are unchecked."], "members": [{"member": "30° Shockley partial", "note": "Its charge is −1 at the core and 0 in the perfect crystal. Its record lists doubts.", "r²SCAN": 0.92, "HSE06": 1.11, "dielectric-dependent r²SCAN hybrid": 1.0}, {"member": "90° Shockley partial (double period)", "note": "Its charge is −2 at the core and 0 in the perfect crystal. Its record lists doubts.", "r²SCAN": 0.86, "HSE06": 1.11, "dielectric-dependent r²SCAN hybrid": 0.96}, {"member": "90° Shockley partial (single period)", "note": "Its record lists doubts.", "r²SCAN": 1.21, "HSE06": 1.38, "dielectric-dependent r²SCAN hybrid": 1.27}, {"member": "perfect screw dislocation (glide set)", "note": "Its Fermi level is 48% of the way up the gap. In r²SCAN the clean cell would itself take up charge at that Fermi level, so the neutral line isn't the true reference there. Its record lists other doubts.", "r²SCAN": 1.24, "HSE06": 1.38, "dielectric-dependent r²SCAN hybrid": 1.29}], "agreement": {"margin": 0.03, "all methods": {"on_each_member's_sign": {"agree": 4, "disagree": 0}, "on_each_pair's_order": {"agree": 4, "disagree": 0, "too_close_to_tell": 2}}, "HSE06 against r²SCAN": {"on_each_member's_sign": {"agree": 4, "disagree": 0}, "on_each_pair's_order": {"agree": 4, "disagree": 0, "too_close_to_tell": 2}, "mean_difference": 0.188, "mean_absolute_difference_as_percent_of_the_mean_size": 17.7, "mean_absolute_difference_in_changes_between_members_as_percent_of_their_mean_size": 24.5}, "dielectric-dependent r²SCAN hybrid against r²SCAN": {"on_each_member's_sign": {"agree": 4, "disagree": 0}, "on_each_pair's_order": {"agree": 5, "disagree": 0, "too_close_to_tell": 1}, "mean_difference": 0.0725, "mean_absolute_difference_as_percent_of_the_mean_size": 6.9, "mean_absolute_difference_in_changes_between_members_as_percent_of_their_mean_size": 11.9}}}]}